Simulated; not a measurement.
{"formula": "Na4CuAgAs2", "space_group": "C2/m", "property": "effective masses", "method": {"name": "r²SCAN without spin–orbit coupling or phonons, as the bare bands' conductivity masses, averaged over each edge's carriers at 300 K", "program": "The DFT code and BoltzTraP2 26.3.1", "known_error": "In our tests against HSE06 with spin–orbit coupling, r²SCAN's mean masses were 8% off for the electrons of 12 semiconductors and 13% off for the holes of nine, which were mostly too light."}, "notes": ["A carrier's mass is the harmonic mean over directions.", "The distance to the next band is the least at one k-point, among the states within 0.1 eV of the edge.", "Coordinates of k are in the reciprocal axes of the conventional cell."], "caution": "Some of these results are doubtful; see the notes after them.", "values": {"electron_mass_mₑ": 0.37, "electron_masses_by_direction_mₑ": {"at 8° from c": 0.2, "at 8° from the normal to the bc plane": 0.51, "along b": 0.78}, "electron_density_of_states_mass_mₑ": 0.86, "effective_density_of_conduction_states_at_300_K_per_cm3": 2e+19, "conduction_bottom_at": "Γ", "distance_to_the_next_conduction_band_eV": 0.01, "hole_mass_mₑ": 0.63, "hole_masses_by_direction_mₑ": {"at 4° from the normal to the ab plane": 0.34, "along b": 0.94, "at 4° from a": 1.4}, "hole_density_of_states_mass_mₑ": 1.0, "effective_density_of_valence_states_at_300_K_per_cm3": 2.6e+19, "valence_top_at": "zone-boundary point k = (0, 1, 0)", "distance_to_the_next_valence_band_eV": 0.14}, "structure": {"cell": {"a": 7.283, "b": 8.793, "c": 5.416, "beta": 92.4}, "sites": [["Na", "8j", 0.1441, 0.3243, 0.2491], ["Cu", "2a", 0, 0, 0], ["Ag", "2c", 0, 0, 0.5], ["As", "4i", 0.2765, 0, 0.233]], "relaxed_in": "r²SCAN", "starting_structure": "a calculated one from the Open Quantum Materials Database"}, "ground_state": {"method": "r²SCAN", "program": "dft", "energy_above_hull_meV_per_atom": 0, "magnetic_order": "none"}, "notes_on_the_results": {"notes": ["HSE06 puts the conduction bottom at zone-boundary point k = (0, 1, 0), so the electrons' masses may differ from these.", "The remaining notes are on the crystal's structure and ground state.", "At its size, the gap in r²SCAN is typically 20 to 40% too narrow, by our tests, and can be under half the real one."]}, "run_times": {"this_property": ["r²SCAN single point with band energies (8 atoms, 144 k-points, bands at 89 k-points): 35 s on 4 vCPUs (Intel Xeon).", "r²SCAN single point with band energies, 4 runs (8 atoms, 144 k-points): from 6 s (bands at 265 k-points) to 36 s (bands at 320 k-points) on 16 vCPUs, summing to 70 s.", "BoltzTraP2, band interpolation and Boltzmann transport (8 atoms, 5 bands, 613 irreducible k-points): 6 s on 4 vCPUs (Intel Xeon).", "Together these used 21 vCPU-minutes."]}}